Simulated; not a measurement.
{"material": "amorphous Ga₆₂Al₃₈ oxide", "family": "amorphous oxide semiconductors", "design": {"base": "Ga", "second": "Al", "second_percent": 38, "third": null, "third_percent": 0, "fourth": null, "fourth_percent": 0}, "nominal_atomic_percent": {"Al": 15.2, "Ga": 24.8, "O": 60.0}, "method": "One cell of this glass, which learned potentials quenched from the melt and DFT then relaxed. One cell's values scatter about the glass's. Springs kept the hot anions from pairing. So fast a quench leaves more disorder than a real glass has, and the composition may really crystallise or unmix. VASP then calculated the cells in r²SCAN+rVV10 at one k-point, without spin. A cell counts as relaxed if no force is over 0.15 eV/Å. A learned potential proposes how the ions follow a strain or a field, and directions in which it slides are pinned. That can leave one cell's modulus a fifth too high. The moduli are Voigt's averages, an upper bound. Neighbours are counted within 1.32 times the cation's usual distance to its three nearest anions, and their means are over the cations. The mean bond length averages each kind of bond's median. The formation energy is from the elements' crystals and molecules, whose runs had their own cutoff and k-meshes, with no correction. The electrons' responses are plain r²SCAN's. The spectrum is of independent electrons on a finer mesh, with the empty bands raised by HSE06's shift. Tauc's line is fitted where α is 30,000 to 200,000 per cm, and no gap is given where it ends well below the cells' lowest transitions. The index is at 633 nm, from ε∞ in a finite field, with that spectrum's dispersion.", "check_against_measurements": {"summary": "Against measurements on dense films and bulk glasses of oxides and oxynitrides, this method's mean error, and its root-mean-square error in a change, were: density 1% low and 5% (45 cases); Young's modulus 18% low and 21% (29 cases); index 1% high and 3% (34 cases); dielectric constant κ 3% low and 37% (76 cases); Tauc gap 13% low and 23% (31 cases, and 1 with no value). Over amorphous materials of all sorts, they were 1% high and 2% for 50 bond lengths, and 1% high and 13% for 53 coordination numbers. No formation energy or thermal conductivity was compared.", "properties": {"density": {"bar": "met", "least_change_taken_as_resolved": "12%"}, "Young's modulus": {"bar": "missed, with an error in a change of 21% (23% among films), against a bar of 11% and 64% for predicting no change", "least_change_taken_as_resolved": "26%"}, "refractive index": {"bar": "missed, with an error in a change of 4.1% among films, against a bar of 3.5% and 19% for predicting no change", "least_change_taken_as_resolved": "7%"}, "dielectric constant κ": {"bar": "missed, with an error in a change of 37% (45% among films), against a bar of 15% and 90% for predicting no change", "least_change_taken_as_resolved": "57%"}, "mean bond length": {"bar": "missed, with an error in a change of 2.7% among films, against a bar of 2% and 22% for predicting no change", "least_change_taken_as_resolved": "4%"}, "mean coordination number": {"bar": "missed, with an error in a change of 13% (15% among films), against a bar of 10% and 69% for predicting no change", "least_change_taken_as_resolved": "17%"}}}, "atoms_in_the_cell": {"Al": 15, "Ga": 25, "O": 60}, "density_g_per_cm3": 4.531, "youngs_modulus_gpa": 143.107, "mean_coordination": 4.725, "mean_bond_length_angstrom": 1.869, "formation_energy_ev_per_atom": -2.471, "static_dielectric_constant": 8.963, "refractive_index": 1.806, "bulk_modulus_gpa": 121.144, "shear_modulus_gpa": 54.909, "electronic_dielectric_constant": 3.187, "hse06_gap_between_levels_at_gamma_ev": 3.735, "failures": [], "structure_from_the_learned_potential": {"cubic_cell_side_angstrom": 10.461, "positions_angstrom": {"Al": [[9.684, 0.676, 2.103], [9.795, 5.831, 1.033], [6.775, 1.023, 1.169], [0.111, 8.919, 0.683], [3.115, 5.768, 4.651], [8.657, 2.971, 0.781], [1.688, 8.29, 5.443], [5.874, 4.401, 4.743], [7.936, 6.695, 7.091], [9.516, 4.429, 8.579], [6.959, 10.053, 3.99], [8.073, 1.974, 4.512], [9.826, 7.222, 9.064], [0.362, 3.744, 2.984], [2.917, 7.229, 1.716]], "Ga": [[8.429, 1.273, 8.942], [4.679, 6.114, 9.85], [4.594, 10.065, 0.98], [0.142, 2.215, 6.673], [3.877, 4.385, 7.209], [9.131, 8.137, 3.366], [8.365, 5.236, 3.942], [2.618, 4.405, 1.586], [6.771, 8.752, 9.193], [0.759, 10.042, 8.138], [3.152, 1.362, 7.642], [6.338, 0.804, 6.976], [6.542, 4.632, 1.455], [3.978, 9.912, 5.233], [6.564, 3.931, 8.101], [1.973, 9.909, 2.813], [4.506, 7.594, 7.429], [2.848, 2.637, 4.793], [6.194, 7.408, 4.891], [10.148, 10.131, 4.936], [0.277, 5.501, 6.006], [1.87, 1.234, 0.202], [4.369, 2.852, 10.23], [6.179, 7.842, 1.614], [4.537, 1.98, 2.865]], "O": [[2.449, 2.949, 0.155], [8.459, 9.362, 4.757], [8.412, 4.717, 0.979], [0.071, 3.978, 7.172], [0.546, 0.449, 3.402], [3.17, 5.96, 0.458], [6.93, 2.8, 1.365], [9.404, 9.363, 1.994], [1.627, 8.44, 1.571], [8.033, 0.89, 3.033], [9.823, 6.685, 7.133], [5.598, 9.199, 4.833], [9.114, 3.013, 9.512], [7.02, 8.193, 3.162], [3.281, 8.569, 6.523], [7.264, 10.255, 8.245], [2.014, 3.231, 3.236], [5.601, 4.192, 6.568], [10.163, 4.554, 4.457], [7.59, 3.621, 4.709], [0.385, 0.33, 0.653], [3.852, 5.965, 8.106], [8.118, 7.637, 8.656], [9.794, 2.553, 2.126], [7.113, 2.21, 7.922], [4.34, 8.325, 1.647], [3.003, 0.428, 1.506], [10.038, 1.013, 8.011], [0.269, 8.351, 4.339], [4.833, 6.08, 4.932], [9.594, 1.545, 5.318], [4.524, 0.509, 6.803], [7.794, 6.404, 5.288], [10.286, 5.571, 9.588], [4.41, 3.471, 1.624], [5.548, 4.286, 9.663], [8.352, 1.039, 0.356], [2.827, 4.303, 5.703], [0.379, 8.711, 9.254], [1.78, 6.518, 5.579], [7.968, 5.048, 7.91], [9.64, 7.453, 0.409], [5.621, 0.473, 2.479], [4.703, 3.165, 4.263], [5.219, 1.15, 10.446], [2.887, 5.945, 2.943], [6.064, 6.289, 0.688], [2.236, 0.461, 8.939], [0.728, 4.866, 1.665], [6.248, 7.483, 6.831], [6.799, 0.989, 5.226], [6.5, 9.39, 0.529], [2.784, 8.919, 4.133], [3.444, 0.965, 4.126], [9.188, 6.402, 2.753], [3.835, 2.897, 8.32], [1.938, 1.857, 6.313], [0.881, 9.663, 6.363], [6.543, 5.22, 3.204], [5.045, 7.974, 9.195]]}}, "structure_relaxed_by_dft": {"cubic_cell_side_angstrom": 10.443, "positions_angstrom": {"Al": [[9.663, 0.674, 2.092], [9.772, 5.817, 1.027], [6.778, 0.995, 1.182], [0.116, 8.902, 0.689], [3.105, 5.77, 4.649], [8.636, 2.962, 0.778], [1.673, 8.278, 5.439], [5.851, 4.383, 4.722], [7.938, 6.695, 7.081], [9.5, 4.425, 8.568], [6.925, 10.04, 3.974], [8.052, 1.969, 4.492], [9.82, 7.211, 9.054], [0.364, 3.732, 2.97], [2.906, 7.226, 1.729]], "Ga": [[8.42, 1.265, 8.93], [4.667, 6.122, 9.832], [4.592, 10.037, 0.962], [0.141, 2.211, 6.666], [3.858, 4.385, 7.187], [9.1, 8.117, 3.367], [8.348, 5.218, 3.927], [2.614, 4.407, 1.576], [6.769, 8.737, 9.182], [0.782, 10.02, 8.134], [3.156, 1.357, 7.627], [6.34, 0.794, 6.951], [6.506, 4.608, 1.445], [3.961, 9.885, 5.228], [6.551, 3.928, 8.077], [1.987, 9.927, 2.83], [4.494, 7.597, 7.413], [2.837, 2.624, 4.774], [6.194, 7.39, 4.881], [10.107, 10.111, 4.942], [0.285, 5.491, 5.996], [1.871, 1.245, 0.205], [4.373, 2.849, 10.202], [6.178, 7.822, 1.612], [4.499, 1.955, 2.832]], "O": [[2.446, 2.966, 0.148], [8.416, 9.353, 4.765], [8.388, 4.705, 0.983], [0.069, 3.974, 7.166], [0.531, 0.456, 3.406], [3.161, 5.967, 0.462], [6.917, 2.775, 1.362], [9.383, 9.345, 1.992], [1.637, 8.45, 1.571], [8.016, 0.885, 3.016], [9.822, 6.683, 7.135], [5.582, 9.175, 4.83], [9.093, 3.011, 9.496], [7.012, 8.187, 3.159], [3.25, 8.569, 6.529], [7.276, 10.23, 8.222], [2.016, 3.205, 3.198], [5.587, 4.189, 6.54], [10.159, 4.531, 4.446], [7.567, 3.614, 4.686], [0.392, 0.328, 0.659], [3.846, 5.965, 8.092], [8.114, 7.622, 8.651], [9.776, 2.549, 2.118], [7.105, 2.207, 7.899], [4.337, 8.307, 1.653], [3.023, 0.472, 1.52], [10.038, 1.008, 8.01], [0.249, 8.32, 4.35], [4.82, 6.067, 4.929], [9.557, 1.549, 5.317], [4.523, 0.499, 6.786], [7.808, 6.403, 5.278], [10.27, 5.561, 9.583], [4.419, 3.483, 1.61], [5.549, 4.29, 9.648], [8.353, 1.03, 0.368], [2.803, 4.298, 5.68], [0.395, 8.689, 9.252], [1.786, 6.516, 5.588], [7.96, 5.047, 7.891], [9.61, 7.444, 0.418], [5.615, 0.45, 2.487], [4.687, 3.135, 4.246], [5.222, 1.143, 10.428], [2.874, 5.937, 2.944], [6.066, 6.283, 0.669], [2.257, 0.455, 8.943], [0.721, 4.858, 1.657], [6.248, 7.464, 6.832], [6.768, 0.997, 5.195], [6.509, 9.382, 0.538], [2.778, 8.87, 4.12], [3.407, 0.933, 4.108], [9.174, 6.381, 2.744], [3.839, 2.896, 8.301], [1.936, 1.849, 6.299], [0.882, 9.654, 6.352], [6.51, 5.222, 3.196], [5.028, 7.991, 9.186]]}}, "run_times": ["melt and quench on the learned potential PET-MAD-S 1.6 (with VASP's single points, to correct its pressure), 6 runs (100 atoms): 1,541 to 3,736 s each on 16 vCPUs (AMD EPYC, Intel Xeon).", "r²SCAN+rVV10 relaxation in VASP, 6 runs (100 atoms): 442 to 1,006 s each on 16 vCPUs (AMD EPYC, Intel Xeon).", "r²SCAN response to a field in VASP, 4 runs (100 atoms): 1,705 to 2,541 s each on 16 vCPUs (AMD EPYC).", "r²SCAN+rVV10 force constants in VASP, 4 runs (100 atoms): 1,081 to 2,456 s each on 16 vCPUs (AMD EPYC).", "r²SCAN+rVV10 elastic constants in VASP, 6 runs (100 atoms): 1,301 to 1,874 s each on 16 vCPUs (AMD EPYC, Intel Xeon).", "HSE06 levels in VASP, 4 runs (100 atoms): 191 to 331 s each on 16 vCPUs (AMD EPYC).", "r²SCAN optical spectrum in VASP, 4 runs (100 atoms): 1,053 to 2,249 s each on 16 vCPUs (AMD EPYC, Intel Xeon)."]}